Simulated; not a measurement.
{"formula": "Cs2NaIF6", "space_group": "P-1", "property": "refractive index and optical absorption", "method": {"name": "r²SCAN by independent particles, moved to HSE06's gap, without excitons, local fields, phonons or spin–orbit coupling", "program": "dft", "known_error": "In our tests on 54 crystals with direct gaps over 1.2 eV, it missed the refractive index measured below the gap by 3% on average, while Abbe numbers were about a quarter too high, and absorption near the edge was often only half the measured."}, "notes": ["Local fields, which are strong in a molecule or a molecular ion, would lower the index most along its bonds, and can halve the birefringence. If p, d or f levels of I form a band edge, spin–orbit coupling mixes them, which can brighten a weak or forbidden transition, though not one that parity forbids.", "The onsets rest on HSE06's gap, which is too narrow in such halides, and leave out excitons, which lower a real edge and so take back part of that error. In our tests on five, that gap lay from 1.5 eV under the measured edge of absorption to 0.3 above it.", "Coordinates of k are in the reciprocal axes of the conventional cell.", "The remaining notes are on the crystal's structure and ground state.", "The gap of a halide in r²SCAN is typically 25 to 35% too narrow, by our tests.", "With spin–orbit coupling a gap in r²SCAN is usually too narrow, so it needn't be nearer the real one than the gap without."], "caution": "Some of these results are doubtful; see the notes after them.", "values": {"refractive_index_at_long_wavelengths": 1.58, "electronic_permittivity": 2.49, "refractive_index_at_589_nm": 1.6, "refractive_index_at_589_nm_by_polarisation": {"at 14° from c": 1.49, "at 11° from b": 1.65, "at 13° from a": 1.65}, "birefringence_at_long_wavelengths": 0.15, "birefringence_at_589_nm": 0.162, "abbe_number": 44, "onset_of_direct_absorption_at_1_per_μm_eV": 5.07, "onset_above_band_gap_eV": 0.15, "onset_of_direct_absorption_at_10_per_μm_eV": 5.39, "direct_absorption_at_589_nm_per_μm": 0, "efficiency_of_an_ideal_solar_cell_0.5_μm_thick_by_direct_absorption_percent": 0.0}, "structure": {"cell": {"a": 5.845, "b": 5.954, "c": 6.805, "alpha": 110.68, "beta": 110.66, "gamma": 91.6}, "sites": [["Cs", "2i", 0.2344, 0.741, 0.4842], ["Na", "1a", 0, 0, 0], ["I", "1e", 0.5, 0.5, 0], ["F", "2i", 0.1969, 0.6647, 0.9624], ["F", "2i", 0.2169, 0.1902, 0.3762], ["F", "2i", 0.2795, 0.18, 0.904]], "relaxed_in": "r²SCAN", "starting_structure": "a calculated one from the Alexandria database"}, "ground_state": {"method": "r²SCAN", "program": "dft", "energy_above_hull_meV_per_atom": 50, "magnetic_order": "none"}, "notes_on_the_results": {"notes": ["Every transition is moved up by 1.20 eV, which makes the least direct gap 5.01 eV, as in HSE06. The band gap in HSE06 is 4.93 eV, and without phonons nothing is absorbed between the two.", "The transition across r²SCAN's least direct gap, at the zone-boundary point k = (0, 0.5, 0), is forbidden or nearly so: its Kane energy 2|p|²/m is under 0.01 eV. The first transition at that point whose mean Kane energy is 1 eV or more lies 1.92 eV higher.", "The polarisations' onsets lie close together: their spread, from where one reaches 1 per μm to where all do, is 0.03 eV.", "Up to 12 eV, the mean ε₂, smoothed by 0.1 eV, has peaks of 0.69 at 5.5 eV, 5.9 at 7.3 eV, 1.1 at 8.3 eV and 4.3 at 9.6 eV.", "Spin–orbit coupling, which is left out, narrows the least direct gap by 0.07 eV, and may move the onsets by as much."]}, "run_times": {"this_property": ["HSE06 single point with band energies (10 atoms, 36 k-points, bands at 6 k-points): 18 s on 16 vCPUs (Intel Xeon).", "r²SCAN single point with independent-particle optics (10 atoms, 96 k-points, 48-point k-mesh for the optics, 83 bands, k·p interpolation between the k-points): 36 s on 4 vCPUs (Intel Xeon).", "r²SCAN single point with independent-particle optics (10 atoms, 96 k-points, 1 k-point for the optics, 22 empty bands): 32 s on 4 vCPUs (Intel Xeon).", "Together these used 9.3 vCPU-minutes."]}}